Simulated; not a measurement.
{"subject": "A step of wet etching: the Si–N bond of Si(NHSiH₃)(NH₂)₂–NHSiH₃, attacked in water by F⁻, with 3 further water molecules", "context": "The cluster is a free molecule that stands for one site of silicon nitride, with no lattice to hold it. The etchant is met in ammonium fluoride and buffered HF. Clusters and etchants are crossed systematically, so this needn't be a workable etch, and one step's rate isn't a film's etch rate.", "cluster_smiles": "N[Si:1](N)(N[SiH3])[NH:2][SiH3]", "etchant_smiles": "[F-:3]", "numbered_atoms": "1 is the centre, 2 leaves it, and 3 or an atom like it attacks. Protons on N, O, S and halogens are free to move, so the names are of the starting forms.", "total_charge": -1, "method": {"search": "A learned potential (OrbMol-v2), with a correction for the solvent that we fitted to DFT, searched at random for the complexes, intermediates and saddles, with protons passing directly or by way of the other molecules. It kept only paths on which the named etchant breaks the named bond, though a water may bind the centre too, and which leave the cluster's other bonds whole. So an attack by another of the molecules, on another bond or on a capping group may be faster. Most of that search ran on a quicker network that we taught to copy the potential, which then refined the lowest. All structures are closed shells, so no path by way of radicals, or of the solid's own electrons and holes, was searched.", "structures_and_vibrations": "B3LYP-D4 in PySCF, in a C-PCM continuum of water with SMD's radii (but at least 2 Å for metals), then converged the lowest candidates, followed each saddle downhill to both its ends by relaxations in short steps, and gave the vibrations, by differences of its forces. Its basis is def2-SVP on H to F, and def2-TZVP on heavier atoms without the main groups' f functions, with diffuse functions on N, chalcogens and halogens. Every structure, vibration and energy here is from DFT or beyond. ", "energies": "Final energies are single points by PySCF, in the def2-TZVPD basis with density fitting, in SMD's continuum of water at 25 °C, with SMD18's radii for Br and I and at least 2 Å for each metal. Elements past Kr have def2's scalar-relativistic core potentials, and there is no other relativity, no spin–orbit coupling and no counterpoise correction. The second continuum is C-PCM, with 1.2 times the van der Waals radii (1.32 Å for H, and at least 2.4 Å for metals) and no surface tensions. The values in a vacuum are on the same structures. There most ions with two or more negative charges don't bind their last electrons, which only the basis holds in. CCSD(T) is a composite estimate of its basis limit in a vacuum, with ωB97M-V's solvation energy added: Hartree–Fock in quadruple zeta, MP2's correlation extrapolated from triple and quadruple zeta (both by PySCF), and Psi4's DLPNO-CCSD(T) less its local MP2 in triple zeta, with its normal cut-offs, but for a tight one on pairs and looser ones on triples. The bases are jun-cc-pV(n+d)Z for H, B to F and Al to Cl, cc-pwCVnZ for the d block, and aug-cc-pwCVnZ less its highest diffuse shell for the heavier p block, with core potentials from Cu on. The d block's outer cores and the heavier p block's d shells are correlated, and other cores are frozen. On 14 small reactions of ours, the local approximation was 0.014 eV (0.6% of their mean size) from canonical CCSD(T) on average, and at most 0.04 eV (3%), and bound every complex a little too weakly.", "charges_and_bond_orders": "Charges, Wiberg's bond orders (both in intrinsic atomic orbitals) and frontier levels are ωB97M-V's in SMD. Atoms are numbered by their lines in that point's own structure, and angles are in degrees.", "free_energies": "A free energy adds to each method's energy the zero-point and thermal terms of a rigid rotor and harmonic oscillator, with Grimme's free-rotor entropy for soft modes, at 1 mol/L. Each state is the lowest arrangement that was found for it, with no symmetry number or entropy of conformers, so values are for one bond. Changes of conformer and of hydrogen bonds, the moves of protons away from an intermediate's centre or within the reactants' and products' complexes, and a metal's uptake of water are all taken to be fast.", "barriers_and_rates": "The barrier is the largest rise in free energy along the path, from the separate reactants, their complex, or any intermediate that is reached before that rise's top. B3LYP-D4, with estimated thermal terms, judges which minima off the path are so reached. But where such a minimum seemed deep enough to raise the barrier, and its way in lay within about 30 kJ/mol of that top, ωB97M-V at 25 °C settles it for all methods. Every method's barrier is along the path that is lowest by ωB97M-V, which needn't be its own lowest. Rates are Eyring's, with no tunnelling or recrossing. The continuum is that of pure water at 25 °C at every temperature, which is a rough stand-in for a hot or concentrated bath, and its own entropy is counted in the energy. Bringing molecules together costs a gas's entropy here, so a barrier from the separate reactants probably grows too fast with temperature, by roughly 15 kJ/mol in 100 K, and these rates give no reliable activation energy."}, "known_errors": "These calculations missed their check against measurements, in every method. On 31 measured rates of molecules in water, ωB97M-V's barriers are 13 kJ/mol (17%) off on average, which is over a hundredfold in rate. It orders 49 of 53 clearly different pairs of molecules' rates rightly, but its differences are about as far off as the measured ones are large. Against 19 etch rates of Si, Ge and their compounds, each taken as one site's barrier, it's 27 kJ/mol (30%) off, and orders only 16 of 21 clear pairs rightly, so it doesn't predict selectivities. Its 22 activation energies are 30 kJ/mol (51%) too low on average. No molecule tested an oxidation, fluoride's attack on Si, or any bond of Si or Ge but Si–O, and nothing tested HfO₂, ZrO₂, a low-k film or any III–V compound but AlN. For Si–N bonds, ωB97M-V's barriers are 38 kJ/mol (40%) too low on average against six etch rates of silicon nitride, and they wrongly make it faster than silica in dilute HF. In our own tests, three new searches in place of the one, with an earlier and less thorough way of following them up, moved 102 barriers by 4 kJ/mol (6%) on average, 13 of them by over 10, and by at most 26. Converging and vibrating the structures again in a triple-zeta basis on every atom moved 21 smaller cases' barriers by 1.2 kJ/mol (1.4%) on average, and by at most 4. The forces leave out the grid's response. Adding it, on a finer grid, moved 34 structures' free energies by 0.3 kJ/mol on average (0.4% of a typical barrier), and by at most 3.", "separate_reactants": {"about": "The zero of every level is the cluster alone at 1 mol/L, and the etchant together with its waters at 1 mol/L, each in the continuum.", "cluster": {"centre": "Si2", "centre's_charge": 1.74, "centre's_neighbours": [{"atoms": "Si2–N6", "group": "NH(Si), which leaves", "length_ang": 1.727, "bond_order": 0.76, "charge": -1.2, "hydrogen_bonds_accepted": 0}, {"atoms": "Si2–N1", "group": "NH₂", "length_ang": 1.717, "bond_order": 0.82, "charge": -1.05, "hydrogen_bonds_accepted": 0, "angle_from_the_leaving_atom": 105}, {"atoms": "Si2–N3", "group": "NH₂", "length_ang": 1.723, "bond_order": 0.78, "charge": -1.05, "hydrogen_bonds_accepted": 0, "angle_from_the_leaving_atom": 103}, {"atoms": "Si2–N4", "group": "NH(Si)", "length_ang": 1.727, "bond_order": 0.76, "charge": -1.2, "hydrogen_bonds_accepted": 0, "angle_from_the_leaving_atom": 118}], "highest_filled_eV": -9.36, "lowest_empty_eV": 0.837}, "etchant_with_its_waters": {"molecules": "F⁻ + 3 H₂O", "highest_filled_eV": -11.043, "imaginary_modes_counted_as_real_per_cm": ["44i"]}}, "mechanism": "associative: the centre takes a new group, and the bond breaks afterwards", "lowest_path_found": [{"point": "the reactants' complex", "molecules": "Si₃H₁₂N₄ + F⁻ + 3 H₂O", "free_energy_at_25_C_kJ_per_mol": {"ωB97M-V": 25.0, "PBE0-D3(BJ)": 18.5, "r²SCAN-D4": 18.2, "LC-ωPBE-D3(BJ)": 25.9, "ωB97M-V in C-PCM": 32.1}, "energy_without_thermal_terms_by_ωB97M-V_kJ_per_mol": -42.0, "centre": "Si2", "centre's_charge": 1.75, "centre's_neighbours": [{"atoms": "Si2–N6", "group": "NH(Si), which leaves", "length_ang": 1.734, "bond_order": 0.74, "charge": -1.2, "hydrogen_bonds_accepted": 0}, {"atoms": "Si2–N1", "group": "NH₂", "length_ang": 1.733, "bond_order": 0.78, "charge": -1.02, "hydrogen_bonds_accepted": 1, "angle_from_the_leaving_atom": 113}, {"atoms": "Si2–N3", "group": "NH₂", "length_ang": 1.731, "bond_order": 0.78, "charge": -1.02, "hydrogen_bonds_accepted": 1, "angle_from_the_leaving_atom": 112}, {"atoms": "Si2–N4", "group": "NH(Si)", "length_ang": 1.713, "bond_order": 0.79, "charge": -1.2, "hydrogen_bonds_accepted": 0, "angle_from_the_leaving_atom": 106}], "imaginary_modes_counted_as_real_per_cm": ["33i", "15i"]}, {"point": "saddle 1", "what": "Between the two ends of its descents, Si2–F8 forms.", "unstable_mode_per_cm": "124i", "that_mode_mostly_changes": ["Si2–F8"], "free_energy_at_25_C_kJ_per_mol": {"ωB97M-V": 53.3, "PBE0-D3(BJ)": 57.8, "r²SCAN-D4": 49.6, "LC-ωPBE-D3(BJ)": 59.6, "ωB97M-V in C-PCM": 56.0}, "energy_without_thermal_terms_by_ωB97M-V_kJ_per_mol": -19.1, "centre": "Si2", "centre's_charge": 1.72, "centre's_neighbours": [{"atoms": "Si2–N6", "group": "NH(Si), which leaves", "length_ang": 1.779, "bond_order": 0.67, "charge": -1.19, "hydrogen_bonds_accepted": 0}, {"atoms": "Si2–N1", "group": "NH₂", "length_ang": 1.733, "bond_order": 0.8, "charge": -1.03, "hydrogen_bonds_accepted": 0, "angle_from_the_leaving_atom": 99}, {"atoms": "Si2–N3", "group": "NH₂", "length_ang": 1.76, "bond_order": 0.72, "charge": -1.0, "hydrogen_bonds_accepted": 1, "angle_from_the_leaving_atom": 98}, {"atoms": "Si2–N4", "group": "NH(Si)", "length_ang": 1.738, "bond_order": 0.74, "charge": -1.18, "hydrogen_bonds_accepted": 0, "angle_from_the_leaving_atom": 99}, {"atoms": "Si2–F8", "group": "F", "length_ang": 2.215, "bond_order": 0.2, "charge": -0.67, "hydrogen_bonds_accepted": 2, "angle_from_the_leaving_atom": 179}]}, {"point": "intermediate 1", "what": "an adduct", "molecules": "Si₃H₁₂N₄F⁻ + 3 H₂O", "free_energy_at_25_C_kJ_per_mol": {"ωB97M-V": 43.5, "PBE0-D3(BJ)": 43.8, "r²SCAN-D4": 33.4, "LC-ωPBE-D3(BJ)": 51.1, "ωB97M-V in C-PCM": 40.3}, "energy_without_thermal_terms_by_ωB97M-V_kJ_per_mol": -39.1, "centre": "Si2", "centre's_charge": 1.73, "centre's_neighbours": [{"atoms": "Si2–N6", "group": "NH(Si), which leaves", "length_ang": 1.755, "bond_order": 0.72, "charge": -1.18, "hydrogen_bonds_accepted": 0}, {"atoms": "Si2–N1", "group": "NH₂", "length_ang": 1.843, "bond_order": 0.61, "charge": -0.98, "hydrogen_bonds_accepted": 1, "angle_from_the_leaving_atom": 93}, {"atoms": "Si2–N3", "group": "NH₂", "length_ang": 1.775, "bond_order": 0.7, "charge": -0.99, "hydrogen_bonds_accepted": 1, "angle_from_the_leaving_atom": 119}, {"atoms": "Si2–N4", "group": "NH(Si)", "length_ang": 1.76, "bond_order": 0.72, "charge": -1.18, "hydrogen_bonds_accepted": 0, "angle_from_the_leaving_atom": 120}, {"atoms": "Si2–F8", "group": "F", "length_ang": 1.829, "bond_order": 0.37, "charge": -0.65, "hydrogen_bonds_accepted": 0, "angle_from_the_leaving_atom": 86}]}, {"point": "saddle 2", "what": "Between the two ends of its descents, H20 moves from O10 to N6.", "unstable_mode_per_cm": "999i", "that_mode_mostly_changes": ["O10–H20", "N6–H20"], "free_energy_at_25_C_kJ_per_mol": {"ωB97M-V": 70.4, "PBE0-D3(BJ)": 66.2, "r²SCAN-D4": 54.1, "LC-ωPBE-D3(BJ)": 74.1, "ωB97M-V in C-PCM": 70.5}, "energy_without_thermal_terms_by_ωB97M-V_kJ_per_mol": 0.9, "note": "By ωB97M-V, with the thermal terms, it lies under a neighbouring minimum, and so is no barrier from that side.", "centre": "Si2", "centre's_charge": 1.74, "centre's_neighbours": [{"atoms": "Si2–N6", "group": "NH₂(Si), which leaves", "length_ang": 1.962, "bond_order": 0.47, "charge": -1.04, "hydrogen_bonds_accepted": 0}, {"atoms": "Si2–N1", "group": "NH₂", "length_ang": 1.741, "bond_order": 0.78, "charge": -1.04, "hydrogen_bonds_accepted": 0, "angle_from_the_leaving_atom": 91}, {"atoms": "Si2–N3", "group": "NH₂", "length_ang": 1.762, "bond_order": 0.72, "charge": -1.01, "hydrogen_bonds_accepted": 1, "angle_from_the_leaving_atom": 91}, {"atoms": "Si2–N4", "group": "NH(Si)", "length_ang": 1.752, "bond_order": 0.72, "charge": -1.18, "hydrogen_bonds_accepted": 0, "angle_from_the_leaving_atom": 90}, {"atoms": "Si2–F8", "group": "F", "length_ang": 1.765, "bond_order": 0.43, "charge": -0.66, "hydrogen_bonds_accepted": 0, "angle_from_the_leaving_atom": 179}], "other_changing_bonds": [{"atoms": "N6–H20", "length_ang": 1.252, "bond_order": 0.48}, {"atoms": "O10–H20", "length_ang": 1.276, "bond_order": 0.38}]}, {"point": "intermediate 2", "what": "an adduct", "molecules": "Si₃H₁₃N₄F + OH⁻ + 2 H₂O", "free_energy_at_25_C_kJ_per_mol": {"ωB97M-V": 71.0, "PBE0-D3(BJ)": 71.7, "r²SCAN-D4": 60.5, "LC-ωPBE-D3(BJ)": 76.4, "ωB97M-V in C-PCM": 72.4}, "energy_without_thermal_terms_by_ωB97M-V_kJ_per_mol": -10.6, "centre": "Si2", "centre's_charge": 1.75, "centre's_neighbours": [{"atoms": "Si2–N6", "group": "NH₂(Si), which leaves", "length_ang": 2.031, "bond_order": 0.4, "charge": -0.96, "hydrogen_bonds_accepted": 0}, {"atoms": "Si2–N1", "group": "NH₂", "length_ang": 1.739, "bond_order": 0.78, "charge": -1.04, "hydrogen_bonds_accepted": 0, "angle_from_the_leaving_atom": 89}, {"atoms": "Si2–N3", "group": "NH₂", "length_ang": 1.757, "bond_order": 0.73, "charge": -1.01, "hydrogen_bonds_accepted": 1, "angle_from_the_leaving_atom": 89}, {"atoms": "Si2–N4", "group": "NH(Si)", "length_ang": 1.742, "bond_order": 0.73, "charge": -1.18, "hydrogen_bonds_accepted": 0, "angle_from_the_leaving_atom": 89}, {"atoms": "Si2–F8", "group": "F", "length_ang": 1.738, "bond_order": 0.46, "charge": -0.65, "hydrogen_bonds_accepted": 0, "angle_from_the_leaving_atom": 179}]}, {"point": "saddle 3", "what": "Between the two ends of its descents, Si2–N6 breaks.", "unstable_mode_per_cm": "136i", "that_mode_mostly_changes": ["Si2–N6"], "free_energy_at_25_C_kJ_per_mol": {"ωB97M-V": 79.9, "PBE0-D3(BJ)": 83.0, "r²SCAN-D4": 73.1, "LC-ωPBE-D3(BJ)": 88.0, "ωB97M-V in C-PCM": 81.9}, "energy_without_thermal_terms_by_ωB97M-V_kJ_per_mol": 9.3, "centre": "Si2", "centre's_charge": 1.8, "centre's_neighbours": [{"atoms": "Si2–N6", "group": "NH₂(Si), which leaves", "length_ang": 2.519, "bond_order": 0.17, "charge": -1.0, "hydrogen_bonds_accepted": 0}, {"atoms": "Si2–N1", "group": "NH₂", "length_ang": 1.701, "bond_order": 0.84, "charge": -1.05, "hydrogen_bonds_accepted": 0, "angle_from_the_leaving_atom": 82}, {"atoms": "Si2–N3", "group": "NH₂", "length_ang": 1.733, "bond_order": 0.77, "charge": -1.01, "hydrogen_bonds_accepted": 1, "angle_from_the_leaving_atom": 81}, {"atoms": "Si2–N4", "group": "NH(Si)", "length_ang": 1.732, "bond_order": 0.73, "charge": -1.19, "hydrogen_bonds_accepted": 0, "angle_from_the_leaving_atom": 84}, {"atoms": "Si2–F8", "group": "F", "length_ang": 1.676, "bond_order": 0.54, "charge": -0.63, "hydrogen_bonds_accepted": 0, "angle_from_the_leaving_atom": 174}]}, {"point": "the products' complex", "molecules": "Si₂H₉N₃OF⁻ + SiH₅N + 2 H₂O", "free_energy_at_25_C_kJ_per_mol": {"ωB97M-V": 14.1, "PBE0-D3(BJ)": 21.3, "r²SCAN-D4": 7.2, "LC-ωPBE-D3(BJ)": 24.3, "ωB97M-V in C-PCM": 9.3}, "energy_without_thermal_terms_by_ωB97M-V_kJ_per_mol": -65.6, "centre": "Si2", "centre's_charge": 1.77, "centre's_neighbours": [{"atoms": "Si2–N6", "group": "NH₂(Si), which leaves", "length_ang": 3.94, "bond_order": 0, "charge": -1.01, "hydrogen_bonds_accepted": 1}, {"atoms": "Si2–N1", "group": "NH₂", "length_ang": 1.777, "bond_order": 0.68, "charge": -1.0, "hydrogen_bonds_accepted": 1}, {"atoms": "Si2–N3", "group": "NH₂", "length_ang": 1.745, "bond_order": 0.77, "charge": -1.05, "hydrogen_bonds_accepted": 0}, {"atoms": "Si2–N4", "group": "NH(Si)", "length_ang": 1.759, "bond_order": 0.69, "charge": -1.18, "hydrogen_bonds_accepted": 0}, {"atoms": "Si2–F8", "group": "F", "length_ang": 1.799, "bond_order": 0.4, "charge": -0.67, "hydrogen_bonds_accepted": 0}, {"atoms": "Si2–O10", "group": "OH", "length_ang": 1.772, "bond_order": 0.55, "charge": -0.94, "hydrogen_bonds_accepted": 1}], "imaginary_modes_counted_as_real_per_cm": ["11i"]}], "barrier": {"at_25_C_kJ_per_mol": {"ωB97M-V": 79.9, "PBE0-D3(BJ)": 83.0, "r²SCAN-D4": 73.1, "LC-ωPBE-D3(BJ)": 88.0, "ωB97M-V in C-PCM": 81.9}, "range_over_the_methods_kJ_per_mol": 14.9, "that_range_as_percent_of_ωB97M-V's_barrier": 19, "by_ωB97M-V_it_runs": "from the separate reactants to saddle 3", "its_parts_by_ωB97M-V_kJ_per_mol": {"energy_in_a_vacuum": -16.4, "the_continuum": 25.7, "zero_point_energy": 9.6, "thermal_enthalpy": -4.3, "minus_T_times_entropy": 65.4}, "the_same_rise_by_the_structures'_B3LYP-D4_kJ_per_mol": 93.5}, "rates": [{"celsius": 25, "barrier_by_ωB97M-V_kJ_per_mol": 79.9, "log10_of_the_rate_per_second_with_1_mol_per_L_of_etchant": {"ωB97M-V": -1.2, "PBE0-D3(BJ)": -1.8, "r²SCAN-D4": 0.0, "LC-ωPBE-D3(BJ)": -2.6, "ωB97M-V in C-PCM": -1.6}, "log10_of_the_dilute_rate_constant_from_the_separate_reactants_by_ωB97M-V_L_per_mol_s": -1.2}, {"celsius": 80, "barrier_by_ωB97M-V_kJ_per_mol": 91.7, "log10_of_the_rate_per_second_with_1_mol_per_L_of_etchant": {"ωB97M-V": -0.7, "PBE0-D3(BJ)": -1.2, "r²SCAN-D4": 0.3, "LC-ωPBE-D3(BJ)": -1.9, "ωB97M-V in C-PCM": -1.0}}], "net_reaction": {"about": "That bond's reaction with the neutral reagent, between separate molecules in the continuum with no explicit water, each at 1 mol/L but for water, which is pure. Against eight measured equilibria, ωB97M-V's net reactions are 28 kJ/mol (109%) too favourable for the four in which HF replaces a borate's OH, and 6 (47%) off on average for the rest. Against the NBS tables (Wagman et al., J. Phys. Chem. Ref. Data 11, Suppl. 2, 1982), ωB97M-V in SMD hydrates a lone HF 14 kJ/mol (43%) too weakly, and a water 4 kJ/mol (16%) too strongly, which by itself makes the side with HF too high.", "smiles": "F + N[Si](N)(N[SiH3])N[SiH3] >> N[SiH3] + N[Si](N)(F)N[SiH3]", "free_energy_at_25_C_kJ_per_mol": {"ωB97M-V": -82.1, "PBE0-D3(BJ)": -77.0, "r²SCAN-D4": -86.6, "LC-ωPBE-D3(BJ)": -76.7, "CCSD(T)": -80.0, "ωB97M-V in C-PCM": -83.5}, "energy_without_thermal_terms_by_ωB97M-V_kJ_per_mol": -72.4}, "starts_in_the_search": 9995, "series": ["Si(NH₂)–NHSiH₃, with NH₂ or NHSiH₃ on the centre, in which what changes is the number of NHSiH₃ groups on the centre", "Si(NHSiH₃)(NH₂)₂–NHSiH₃ with each etchant"], "structures_ang": {"the separate cluster": ["N -2.078 -1.458 -0.126", "Si -0.740 -0.382 -0.084", "N -0.831 1.268 -0.572", "N 0.408 -1.050 -1.188", "Si 1.712 -0.251 -1.990", "N -0.308 -0.267 1.584", "Si 0.581 0.983 2.375", "H -2.837 -1.350 0.543", "H -2.434 -1.792 -1.020", "H -0.946 1.498 -1.558", "H -1.343 1.936 0.000", "H 0.391 -2.064 -1.290", "H 2.580 0.507 -1.050", "H 2.537 -1.284 -2.667", "H 1.243 0.717 -3.017", "H -0.499 -1.092 2.153", "H 1.868 1.288 1.695", "H -0.177 2.261 2.452", "H 0.874 0.532 3.760"], "the reactants' complex": ["N -1.840 0.648 -1.316", "Si -0.211 0.786 -0.742", "N -0.254 2.022 0.468", "N 0.305 -0.695 -0.052", "Si 1.700 -1.593 -0.513", "N 0.918 1.144 -2.009", "Si 2.326 2.141 -1.978", "F -1.388 -1.642 2.137", "O -3.357 -1.025 0.482", "O 0.089 -3.671 2.756", "O -1.382 0.894 2.891", "H -2.335 1.525 -1.488", "H -1.973 0.047 -2.131", "H -0.722 2.896 0.223", "H 0.633 2.247 0.919", "H -0.262 -1.081 0.718", "H 1.792 -2.780 0.377", "H 2.963 -0.819 -0.377", "H 1.647 -2.079 -1.918", "H 0.706 0.723 -2.916", "H 2.792 2.267 -0.576", "H 3.401 1.535 -2.805", "H 2.089 3.516 -2.501", "H -2.880 -0.410 -0.125", "H -2.655 -1.306 1.122", "H -0.478 -2.885 2.511", "H 0.812 -3.657 2.112", "H -1.384 -0.071 2.665", "H -1.049 1.322 2.067"], "saddle 1": ["N -1.123 -1.790 -0.903", "Si -0.595 -0.403 -0.009", "N -1.732 0.816 0.558", "N 1.003 0.187 -0.354", "Si 2.285 0.263 0.785", "N -0.262 -1.187 1.553", "Si 0.220 -2.802 1.866", "F -1.003 0.616 -1.933", "O -0.436 3.165 1.178", "O 0.396 -0.377 -3.896", "O -0.345 3.180 -1.693", "H -1.469 -1.650 -1.848", "H -1.708 -2.465 -0.414", "H -2.319 0.509 1.334", "H -2.331 1.206 -0.168", "H 1.133 0.718 -1.212", "H 1.944 0.995 2.038", "H 3.399 1.012 0.136", "H 2.829 -1.057 1.195", "H -0.434 -0.624 2.385", "H -0.889 -3.798 1.766", "H 0.757 -2.894 3.251", "H 1.269 -3.261 0.920", "H -0.879 2.271 1.033", "H 0.409 2.959 1.604", "H -0.135 -0.006 -3.140", "H 0.908 -1.097 -3.501", "H -0.296 3.284 -0.721", "H -0.595 2.229 -1.811"], "intermediate 1": ["N 1.883 0.700 0.366", "Si 0.042 0.745 0.274", "N -0.145 -0.294 1.701", "N -0.130 2.489 0.444", "Si -1.599 3.376 0.462", "N 0.014 0.008 -1.318", "Si -1.373 -0.417 -2.230", "F -1.784 0.721 0.168", "O 3.007 -1.719 0.126", "O 1.128 -3.544 -0.759", "O -1.026 -2.750 0.836", "H 2.320 1.237 -0.387", "H 2.242 1.109 1.232", "H -0.950 -0.078 2.288", "H 0.675 -0.395 2.299", "H 0.725 3.029 0.547", "H -2.523 3.040 1.581", "H -2.394 3.303 -0.794", "H -1.237 4.815 0.640", "H 0.908 -0.284 -1.706", "H -0.889 -1.037 -3.500", "H -2.264 -1.430 -1.594", "H -2.237 0.728 -2.624", "H 2.564 -0.795 0.245", "H 3.316 -1.968 1.009", "H 1.814 -2.902 -0.457", "H 0.338 -3.306 -0.223", "H -0.679 -1.853 1.148", "H -1.746 -2.529 0.225"], "saddle 2": ["N 1.130 0.822 -2.411", "Si 0.492 0.900 -0.794", "N 1.554 1.208 0.578", "N -1.224 0.768 -0.467", "Si -2.324 2.076 -0.320", "N 0.695 -1.039 -0.568", "Si 2.226 -1.864 -0.824", "F 0.275 2.643 -0.974", "O -2.834 -1.909 0.888", "O -0.303 -1.728 1.648", "O 0.043 0.645 2.908", "H 1.022 1.628 -3.022", "H 1.138 -0.039 -2.949", "H 2.280 0.529 0.798", "H 1.967 2.138 0.601", "H -1.608 -0.141 -0.221", "H -2.527 2.853 -1.574", "H -1.988 3.060 0.746", "H -3.650 1.495 0.042", "H 0.244 -1.379 0.549", "H 2.135 -3.250 -0.295", "H 3.294 -1.149 -0.089", "H 2.582 -1.940 -2.261", "H -1.885 -1.868 1.215", "H -3.276 -1.161 1.315", "H 0.003 -1.465 -1.197", "H 0.112 -2.552 1.944", "H -0.137 -0.279 2.595", "H 0.562 0.995 2.136"], "intermediate 2": ["N 1.316 0.728 -2.339", "Si 0.778 0.964 -0.702", "N 1.905 1.237 0.617", "N -0.914 0.853 -0.303", "Si -2.024 2.162 -0.259", "N 0.956 -1.036 -0.398", "Si 0.212 -2.150 -1.582", "F 0.594 2.673 -0.961", "O -2.411 -1.744 0.837", "O -0.146 -1.668 2.048", "O 0.468 0.708 3.040", "H 1.530 1.557 -2.888", "H 1.947 -0.027 -2.592", "H 2.628 0.542 0.796", "H 2.333 2.161 0.630", "H -1.313 -0.032 0.009", "H -2.229 2.832 -1.572", "H -1.686 3.231 0.721", "H -3.342 1.601 0.153", "H 1.958 -1.254 -0.342", "H -0.049 -3.445 -0.910", "H 1.177 -2.357 -2.683", "H -1.051 -1.584 -2.089", "H -1.536 -1.756 1.371", "H -3.028 -1.227 1.374", "H 0.578 -1.270 0.573", "H 0.171 -2.491 2.446", "H 0.217 -0.225 2.763", "H 0.960 1.022 2.240"], "saddle 3": ["N -0.080 -1.635 0.137", "Si -1.096 -0.658 -0.816", "N -2.424 0.240 -0.158", "N -0.414 0.008 -2.261", "Si 0.539 -0.763 -3.469", "N 0.193 1.175 0.335", "Si 1.789 1.361 -0.350", "F -2.009 -1.925 -1.425", "O -2.403 -0.207 2.715", "O 2.090 -0.962 2.355", "O 0.113 0.460 3.159", "H -0.287 -2.624 0.234", "H 0.636 -1.319 0.784", "H -3.334 -0.001 -0.552", "H -2.356 1.251 -0.077", "H -0.659 0.982 -2.445", "H -0.194 -0.966 -4.751", "H 0.954 -2.093 -2.962", "H 1.752 0.034 -3.797", "H -0.369 2.019 0.198", "H 2.358 0.055 -0.750", "H 2.738 1.983 0.616", "H 1.695 2.246 -1.535", "H -2.460 -0.104 1.736", "H -1.455 0.064 2.929", "H 2.872 -0.397 2.293", "H 1.344 -0.357 2.725", "H 0.299 1.174 3.785", "H 0.170 0.960 1.353"], "the products' complex": ["N -2.299 0.979 0.774", "Si -1.110 0.406 -0.415", "N -0.987 1.068 -2.025", "N -0.196 -1.033 0.019", "Si -0.584 -2.653 -0.368", "N 2.692 1.212 -1.060", "Si 3.042 -0.427 -1.526", "F -2.367 -0.720 -1.041", "O -1.860 -0.412 3.093", "O 0.105 1.512 0.248", "O 0.601 1.025 2.873", "H -2.166 1.942 1.082", "H -2.078 0.082 2.234", "H -0.563 1.978 -2.174", "H -1.689 0.861 -2.729", "H 0.672 -0.889 0.527", "H -1.811 -3.188 0.287", "H 0.545 -3.507 0.109", "H -0.726 -2.928 -1.826", "H 3.322 1.628 -0.371", "H 4.375 -0.606 -2.171", "H 3.019 -1.270 -0.308", "H 2.010 -0.867 -2.491", "H -2.476 -0.056 3.750", "H 2.573 1.879 -1.825", "H 0.976 1.403 -0.194", "H 0.449 1.224 1.909", "H -3.274 0.857 0.504", "H -0.192 0.502 3.115"]}, "run_times": ["search by a learned potential (OrbMol-v2) plus a model of solvation (29 atoms): 957 s on 32 vCPUs (AMD EPYC).", "convergence of saddles, with the descents to their ends, by B3LYP-D4 in C-PCM water, in PySCF, 3 runs (29 atoms): 738 to 943 s each on 8 vCPUs (AMD EPYC).", "relaxation of the lowest candidates by B3LYP-D4 in C-PCM water, in PySCF, 5 runs (19 to 29 atoms): 219 to 798 s each on 8 vCPUs (AMD EPYC, Intel Xeon).", "vibrations by B3LYP-D4 in C-PCM water, in PySCF, 7 runs (29 atoms): 428 to 699 s each on 32 vCPUs (AMD EPYC, Intel Xeon).", "search by a learned potential (OrbMol-v2) plus a model of solvation, 3 runs (10 to 19 atoms): 170 to 451 s each on 16 vCPUs (AMD EPYC, Intel Xeon).", "vibrations by B3LYP-D4 in C-PCM water, in PySCF, 2 runs (14 to 19 atoms): 147 to 234 s each on 16 vCPUs (AMD EPYC).", "relaxation of the lowest candidates by B3LYP-D4 in C-PCM water, in PySCF, 4 runs (2 to 14 atoms): 12 to 169 s each on 4 vCPUs (AMD EPYC, Intel Xeon).", "vibrations by B3LYP-D4 in C-PCM water, in PySCF, 3 runs (2 to 10 atoms): 7 to 75 s each on 4 vCPUs (AMD EPYC, Intel Xeon).", "search by a learned potential (OrbMol-v2) plus a model of solvation, 2 runs (2 to 7 atoms): 11 to 22 s each on 4 vCPUs (AMD EPYC).", "def2-TZVPD single points in PySCF, in four functionals in SMD water, and in ωB97M-V also in C-PCM and a vacuum, 12 runs (2 to 29 atoms): 11 to 1,012 s each on 4 vCPUs (AMD EPYC, Intel Xeon)."]}